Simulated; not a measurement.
{"formula": "TaSe2", "space_group": "P6_3mc", "property": "a calculation that gave no result", "of": {"calculation": "magnetocrystalline anisotropy", "settings": {"functional": "r2SCAN", "self-consistent": false}}, "method": {"name": "magnetocrystalline anisotropy, for the crystal as relaxed in r²SCAN+rVV10", "program": "dft"}, "notes": ["The remaining notes are on the crystal's structure and ground state.", "The magnetic orders were compared without spin–orbit coupling, which is strong on Ta, and can change which is lowest."], "caution": "The crystal's structure or ground state is in some doubt; see the notes after the results.", "structure": {"cell": {"a": 3.455, "c": 25.879}, "sites": [["Ta", "2b", "1/3", "2/3", 0], ["Ta", "2b", "1/3", "2/3", 0.2493], ["Se", "2a", 0, 0, 0.0642], ["Se", "2a", 0, 0, 0.4355], ["Se", "2b", "1/3", "2/3", 0.685], ["Se", "2b", "1/3", "2/3", 0.8136]], "relaxed_in": "r²SCAN+rVV10", "starting_structure": "a calculated one from the Materials Project"}, "ground_state": {"method": "r²SCAN+rVV10", "program": "dft", "energy_above_hull_meV_per_atom": 0, "magnetic_order": "ferromagnetic", "kind_of_order_is_decided_in_this_method": false}, "notes_on_the_results": {"notes": ["The anisotropy is not settled, since the spins' response to spin–orbit coupling could not be solved.", "The remaining notes are on the crystal's structure and ground state.", "The magnetic order is undecided, since the lowest states are too close to rank with confidence. DFT often gives a metal weak moments that the real one lacks, so this one's may not be real.", "Spin–orbit coupling takes the ground state's density of states at the Fermi level from 0.45 to 0.61 per eV per atom. So large a change may come from a sharp peak, and is then unreliable.", "Spin–orbit coupling takes the ground state's largest spin moment from 0.41 to 0.27 μB."]}, "run_times": {"this_calculation": ["r²SCAN single point with force-theorem magnetic anisotropy, stopped by an error (12 atoms, 242 k-points, spin-polarised): 66 s on 16 vCPUs (AMD EPYC)."]}}